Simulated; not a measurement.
{"formula": "MgPSeS2", "space_group": "C2/m", "property": "Seebeck coefficient against doping and temperature", "of": {"carriers": "holes"}, "method": {"name": "Boltzmann equation at a constant relaxation time, on HSE06's bands with spin–orbit coupling, as our own script fitted them to its levels and r²SCAN's", "program": "The DFT code and BoltzTraP2 26.3.1", "known_error": "In our only tests with gaps over 1 eV in r²SCAN, on three oxides and TiCoSb, whose gaps reach 2.2 eV, it fell short of all 14 measured coefficients, typically by a third."}, "notes": ["BoltzTraP2 interpolated the bands from 304 k-points that symmetry leaves distinct, and misses further points near the edges by about 1 meV.", "Each mass is that of one parabolic band with as many holes and the same conductivity or Seebeck coefficient.", "The values without an axis are for grains of all orientations side by side. In so low a symmetry the axes are the conductivity's principal ones, which are found anew at each doping and temperature.", "While one sign of carrier conducts, the coefficient depends on how the relaxation time changes with energy, and not on its length. The second set of values has scattering in proportion to the density of states, which in doped crystals missed measurements by more, nearly always falling short, and sometimes had the wrong sign.", "The highest power factor is sought among the dopings of 10¹⁷ to 10²¹ per cm³ that give the coefficient the carriers' own sign, and leave the Fermi level within 0.5 eV of the gap.", "Doping only moves the Fermi level in the static crystal's bands, which is crude at 10²¹ per cm³. Phonon drag and polarons are left out, and whether the crystal can be so doped or so heated isn't calculated.", "The remaining notes are on the crystal's structure and ground state.", "The gap in r²SCAN+rVV10 is typically 20 to 30% too narrow, by our tests."], "structure": {"cell": {"a": 6.222, "b": 10.607, "c": 6.987, "beta": 106.26}, "sites": [["Mg", "4g", 0, 0.1696, 0], ["P", "4i", 0.4397, 0, 0.836], ["Se", "4i", 0.2545, 0, 0.2606], ["S", "8j", 0.2409, 0.3385, 0.239]], "relaxed_in": "r²SCAN+rVV10", "starting_structure": "a calculated one from the Open Quantum Materials Database"}, "values": {"net_doping_per_cm3": [1e+18, 1e+19, 1e+20, 1e+21], "seebeck_coefficient_microvolt_per_K": {"300 K": [598, 401, 216, 73], "600 K": [698, 500, 305, 126], "900 K": [748, 550, 353, 164]}, "seebeck_coefficient_with_scattering_by_density_of_states_microvolt_per_K": {"300 K": [515, 319, 138, 48], "600 K": [627, 430, 238, 84], "900 K": [688, 490, 294, 117]}, "seebeck_coefficient_by_axis_microvolt_per_K": {"best conducting": {"300 K": [607, 410, 226, 81], "600 K": [708, 510, 314, 132], "900 K": [752, 554, 356, 164]}, "second": {"300 K": [586, 389, 204, 57], "600 K": [677, 479, 283, 102], "900 K": [727, 528, 331, 145]}, "third": {"300 K": [587, 390, 208, 74], "600 K": [709, 511, 318, 156], "900 K": [788, 590, 394, 217]}}, "conductivity_over_relaxation_time_1e18_per_ohm_m_s": {"300 K": [0.025, 0.25, 2.4, 18], "600 K": [0.02, 0.2, 1.9, 16], "900 K": [0.016, 0.16, 1.6, 14]}, "conductivity_over_relaxation_time_by_axis_1e18_per_ohm_m_s": {"best conducting": {"300 K": [0.041, 0.41, 4.0, 34], "600 K": [0.035, 0.35, 3.5, 31], "900 K": [0.03, 0.3, 3.0, 27]}, "second": {"300 K": [0.027, 0.27, 2.5, 16], "600 K": [0.019, 0.19, 1.8, 13], "900 K": [0.014, 0.14, 1.4, 11]}, "third": {"300 K": [0.0062, 0.062, 0.57, 4.2], "600 K": [0.0048, 0.047, 0.46, 4.1], "900 K": [0.0044, 0.044, 0.44, 4.2]}}, "fermi_level_below_the_valence_band_top_eV": {"300 K": [-0.11, -0.05, 0.02, 0.13], "600 K": [-0.29, -0.17, -0.05, 0.11], "900 K": [-0.5, -0.32, -0.14, 0.07]}, "conductivity_mass_in_electron_masses": {"300 K": [1.1, 1.1, 1.2, 1.5], "600 K": [1.4, 1.4, 1.5, 1.8], "900 K": [1.7, 1.7, 1.8, 2.0]}, "seebeck_mass_in_electron_masses": {"300 K": [2.2, 2.3, 2.4, 2.5], "600 K": [2.4, 2.4, 2.5, 2.4], "900 K": [2.4, 2.4, 2.4, 2.3]}, "highest_power_factor_over_relaxation_time_1e10_W_per_m_K2_s": {"300 K": 14, "600 K": 27, "900 K": 38}, "doping_at_that_power_factor_per_cm3": {"300 K": 4e+20, "600 K": 6e+20, "900 K": 9e+20}, "seebeck_coefficient_at_that_power_factor_microvolt_per_K": {"300 K": 134, "600 K": 168, "900 K": 173}, "gap_of_these_bands_eV": 3.43}, "ground_state": {"method": "r²SCAN+rVV10", "program": "dft", "energy_above_hull_meV_per_atom": 5, "magnetic_order": "none"}, "notes_on_the_results": {"notes": ["The bands are r²SCAN's, corrected by a fit to HSE06's own levels at 41 k-points. Near the edges the fit misses a point that is left out of it by about 3 meV, on average.", "The bands have a gap of 3.43 eV, against a gap of 2.82 eV in r²SCAN with spin–orbit coupling.", "Within 0.3 eV of their top, the valence bands have maxima at a point near k = (0.61, 0, −0.63) (2 valleys) and at a point near k = (0.46, 0.82, −0.37) (2 valleys, 0.23 eV lower). Here k is in the reciprocal axes of the conventional cell. Valleys with a barrier of under 15 meV between them count as one."]}, "run_times": {"this_property": ["r²SCAN single point, 2 runs (10 atoms): 9 s (45 k-points) and 19 s (180 k-points) on 4 vCPUs (AMD EPYC).", "r²SCAN single point with band energies (10 atoms, 45 k-points, bands at 99 k-points): 7 s on 16 vCPUs (AMD EPYC).", "r²SCAN single point with band energies, 2 runs (10 atoms, 45 k-points): 10 s (bands at 11 k-points) and 13 s (bands at 33 k-points) on 4 vCPUs (AMD EPYC).", "r²SCAN+SOC single point with band energies, 6 runs (10 atoms, 45 k-points): from 7 s (bands at 5 k-points) to 32 s (bands at 147 k-points) on 16 vCPUs (AMD EPYC), summing to 90 s.", "Gaussian-process model of a hybrid's correction to the bands, 3 runs: 1 to 2 s each on 4 vCPUs (AMD EPYC), summing to 5 s.", "HSE06+SOC single point with band energies, 2 runs (10 atoms, 3×3×3 k-mesh, light settings): 66 s (bands at 13 k-points) and 78 s (bands at 18 k-points) on 16 vCPUs (AMD EPYC).", "BoltzTraP2, band interpolation and Boltzmann transport (10 atoms, 8 bands, 304 irreducible k-points): 7 s on 4 vCPUs (AMD EPYC).", "BoltzTraP2, band interpolation and search for valleys (10 atoms, 8 bands, 304 irreducible k-points): 4 s on 4 vCPUs (AMD EPYC).", "Together these used 69 vCPU-minutes."]}}